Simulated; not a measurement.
{"formula": "SrCrC", "space_group": "P4/nmm", "property": "Bader charges", "method": {"name": "r²SCAN+rVV10, with Bader's analysis of the density", "program": "our DFT code", "known_error": "In our tests on over 100 crystals, our DFT code's and VASP's mean charges of an element differed by 0.01 e in the median, and by about 0.3 e at most, in perchlorates, where our DFT code's match a calculation with all the electrons."}, "notes": ["A Bader charge is not an oxidation state: in a salt it's usually smaller, and in an alloy it also counts how the atoms share the space.", "Our own script averages the atoms' charges, and gives any maximum of the density on a bond between two like atoms of a non-metal or metalloid to those atoms.", "Electrons between the atoms, as in an electride, count as an atom's unless the density has a maximum there.", "The remaining notes are on the crystal's structure and ground state.", "r²SCAN puts the magnetic metals Cr, Fe and Co too low in energy beside many of their compounds, so one that has been made can seem unstable, most of all where that element is among its competing phases.", "r²SCAN+rVV10 can give a metal moments that are too large, or that the real one lacks, and can choose the wrong order."], "structure": {"origin_choice": 2, "cell": {"a": 3.664, "c": 8.831}, "sites": [["Sr", "2c", 0.25, 0.25, 0.2975], ["Cr", "2a", 0.75, 0.25, 0], ["C", "2c", 0.25, 0.25, 0.9047]], "relaxed_in": "r²SCAN+rVV10", "starting_structure": "a calculated one from the Alexandria database"}, "values": {"mean_charges_e": {"Sr": 0.88, "Cr": 1.0, "C": -1.79}, "mean_basin_volumes_Å3": {"Sr": 30.1, "Cr": 10.2, "C": 17.2}, "electrons_outside_the_atoms_per_formula_unit": 0.08}, "ground_state": {"method": "r²SCAN+rVV10", "program": "our DFT code", "energy_above_hull_meV_per_atom": 135, "magnetic_order": "antiferromagnetic"}, "notes_on_the_results": {"notes": ["The density has maxima away from the nuclei, whose 0.08 electrons per formula unit belong to no atom.", "The basins leave out 3% of the cell, where the density is under 0.001 electrons per bohr³ or belongs to no atom."]}, "run_times": {"this_property": ["Our DFT code, r²SCAN+rVV10 single point with Bader charges (12 atoms, 392 k-points, spin-polarised): 20 s on 16 vCPUs (AMD EPYC)."]}}